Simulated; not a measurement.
{"formula": "PdAu8Al6", "space_group": "R-3", "property": "orbital make-up of the electronic states", "method": {"name": "r²SCAN, with Löwdin's projections of the states", "program": "our DFT code", "known_error": "In our tests on 61 crystals, our DFT code and VASP agreed within 0.05 eV on a centre and 1 point on a share nine times in ten, but another choice of orbitals often changes a share by 10 to 60% of itself, and typically moves a centre by 0.1 eV, or by 0.3 for an early metal's d and 0.7 for a metal's p."}, "notes": ["Our DFT code projects the states on free atoms' orbitals, made orthogonal by Löwdin's method, and our own script averages over energy, so counts and shares are approximate.", "A shell's centre is the mean energy of the middle 80% of its filled states, over all its element's atoms, and its marks are the means around their 10% and 90% points. Its count includes its share of the bonds, so a formally empty shell has one too.", "Energies are from the Fermi level, and states are counted down to −12 eV, or −17 for Al 3p. A shell may have gaps between its marks, so its centre is a mean and needn't be a level. Weight in a distant band can pull a mark far out, and the centre too.", "Densities of states are of both spins, and are converged to about 5%, except beside narrow peaks and in dips. Those at the Fermi level are averaged over about 0.1 eV, so beside a steep edge they take in its tail.", "The rest of the states lies in shells that aren't named, such as most elements' outer s, or in no orbital, as between the atoms. Most metals' empty p shells aren't projected on, so their neighbours' counts and shares take in part of that weight.", "These states are calculated without spin–orbit coupling, which would split Au 5d."], "caution": "The crystal's structure or ground state is in some doubt; see the notes after the results.", "structure": {"cell": {"a": 7.43, "c": 16.157}, "sites": [["Pd", "3a", 0, 0, 0], ["Au", "6c", 0, 0, 0.3673], ["Au", "18f", -0.0205, 0.3444, 0.2145], ["Al", "18f", 0.028, 0.6749, 0.9486]], "relaxed_in": "r²SCAN", "starting_structure": "a calculated one from the Alexandria database"}, "values": {"filled_shells": {"Pd 4d": {"electrons_per_atom": 9.4, "centre_eV": -3.53, "lower_mark_eV": -5.8, "upper_mark_eV": -1.9}, "Au 5d": {"electrons_per_atom": 9.6, "centre_eV": -5.39, "lower_mark_eV": -7.1, "upper_mark_eV": -3.6}, "Al 3p": {"electrons_per_atom": 2.4, "centre_eV": -4.42, "lower_mark_eV": -8.4, "upper_mark_eV": -0.7}}, "states_at_the_fermi_level_per_eV_per_atom": 0.3, "mean_states_per_eV_per_atom_in_ranges_from_the_fermi_level": {"−1.5 to 0 eV": 0.3, "−0.3 to 0 eV": 0.27, "0 to 0.3 eV": 0.28, "0 to 1.5 eV": 0.25}, "shares_at_the_fermi_level_percent": {"Al 3p": 47, "Au 5d": 17, "Pd 4d": 5, "the rest": 30}, "states_at_the_fermi_level_per_eV_per_atom_of_its_element": {"Pd 4d": 0.24, "Au 5d": 0.099, "Al 3p": 0.36}}, "ground_state": {"method": "r²SCAN", "program": "our DFT code", "energy_above_hull_meV_per_atom": 49, "magnetic_order": "none"}, "notes_on_the_results": {"notes": ["Within 1.5 eV of the Fermi level the density of states, per eV and atom and averaged over about 0.1 eV, is highest (0.40) at the lower end of that range. Within 1.5 eV of the Fermi level it is lowest (0.19) at +0.80 eV.", "The remaining notes are on the crystal's structure and ground state.", "The crystal's relaxation moved far from the starting structure."]}, "run_times": {"this_property": ["Our DFT code, r²SCAN single point with density of states (15 atoms, 6×6×6 k-mesh, 11×11×11 k-mesh for the density of states): 32 s on 16 vCPUs (AMD EPYC)."]}}